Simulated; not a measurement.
{"material": "amorphous SiO₂/largely crystalline HfO₂ with an oxide layer of 75% Dy and 25% Ti", "family": "dipole layers between amorphous silica and largely crystalline hafnia", "design": {"dopant": "Dy", "codopant": "Ti", "share": 25}, "added_cations_1e14_per_cm2": {"Dy": 5.44, "Ti": 1.81}, "method": "Learned potentials made this structure. NEP89 quenched the two films, and PET-MAD relaxed them, and then, with every mass set to 25 u, melted the middle of the stack at 5000 K, held it at 3200 K for 4.5 ps, cooled it to 1400 K in 9 ps and then to 100 K, and relaxed it. r²SCAN in our DFT code at 500 eV (PAW, Γ point, dipole correction) then relaxed it for up to 12 steps, towards 0.12 eV/Å. Atoms tagged 0 stayed where the potentials put them, and those tagged 2 moved as one body. The undoped stacks' and crystalline oxides' values were calculated beforehand in our DFT code, with the same PAW files. A threshold shift is the vacuum step of a blank, which is the same stack with a layer of HfO₂, less this stack's. The learned potential is poor for open 4f shells, so it melted Y in place of Dy, and only the DFT relaxation tells the two apart. There Dy is trivalent, with its 4f electrons held in the core, so their levels are left out of the gap.", "check_against_measurements": "This method missed its check: for six elements, differences between mean shifts were 0.32 V off, where 0.25 was allowed and predicting no change gives 0.44. That supports a large change's direction, and not its size. The other quantities are unchecked. Measured with Dy alone, in other stacks: about −0.25 V from a 1 nm cap, of which an unknown share reached the interface (Van Elshocht et al., Journal of Vacuum Science and Technology B 27, 209, 2009). Measured with Ti alone, in other stacks: about +0.25 V for 1 nm of its oxide (Maeng et al., Applied Physics Letters 96, 082905, 2010).", "limits": "There is no silicon channel, gate metal or fixed charge, and the layer was put at the interface by hand. The potentials have no explicit long-range electrostatics. PET-MAD's energies favour large dipoles more than r²SCAN's do, so it probably exaggerates differences between layers. The slab's free faces can set its gap. The melt's height is fixed by an assumed volume for each oxide, which the added thickness mostly repeats.", "note": "This is one small glass. Its step scatters from glass to glass by 0.6 to 1.2 V, depending on the layer, so only the mean of many is a prediction. A state's shares are as our DFT code divides it among the atoms, and another division would give other shares.", "caution": "Some of these results are doubtful; see the notes after them.", "zero_of_the_shifts": "The blank only adds HfO₂ to HfO₂, which should shift nothing, yet its vacuum step lies 0.26 ± 0.05 V from that of the stack with no layer, for an unknown cause. So the zero of these shifts is unsure by about that much, and those from the blank were mostly more negative than the measured ones. This layer's mean shift is negative from the blank and positive from the stack with no layer, so the calculation doesn't show which way it moves a threshold.", "threshold_shift_of_all_cells_V": {"mean": -0.188, "standard_error": 0.069, "cells": 127, "mean_from_the_stack_with_no_layer": 0.077}, "r2SCAN": {"vacuum_step_hafnia_less_silica_eV": -1.869, "slab_gap_eV": 2.655, "highest_filled_state_shares": {"Si": 0.04, "O": 0.95, "Hf": 0.0, "Dy": 0.01, "Ti": 0.0}, "lowest_empty_state_shares": {"Si": 0.01, "O": 0.21, "Hf": 0.01, "Dy": 0.01, "Ti": 0.76}, "threshold_shift_V": 0.496, "largest_force_left_eV_per_angstrom": 0.086, "dopants": {"Dy": {"effective_coordination_number": 4.98, "oxygen_bond_angstrom": 2.23, "share_of_its_oxygens_on_Si": 0.48, "share_of_its_oxygens_on_Hf": 0.48}, "Ti": {"effective_coordination_number": 3.62, "oxygen_bond_angstrom": 1.833, "share_of_its_oxygens_on_Si": 0.5, "share_of_its_oxygens_on_Hf": 0.38}}, "Si_O_Si_bridges": 43, "oxygens_on_one_Si": 11, "O_O_bonds": 0}, "structure_from_the_learned_potentials": {"cell_angstrom": [10.5, 10.5, 29.0], "elements": "Si Si Si O Si O Si O O O O Si Si Si Si O O Si O Si Si O O Si O Si O O Si O O Si O Si O Si Si O Si Si Si O O O O O O O O Si O O O O Si O O O O O O O O O O O O O O O O O O Hf Hf O O O O O O O O O Hf O O O O O O O O Hf O O O Hf O Hf O O Hf O Hf Hf Hf O O O Hf O O Hf Hf O O Hf O O Hf Hf O O O Hf Hf O O Hf Hf O Hf O O O O Hf Hf O O Hf O O O Dy O O Ti O O Dy O O O O Dy O Dy Dy O Dy O O Ti", "tags": "101111000111011101011101101001101000010001110000010101001001000001010111211112112111222122212111221211221122222222112222112121111211212112121221111111111111111111111", "positions_angstrom": [[2.666, 6.093, 11.529], [4.583, 10.281, 6.197], [7.104, 7.114, 10.883], [10.286, 8.426, 13.29], [1.357, 1.235, 14.669], [8.438, 3.74, 10.145], [7.96, 3.932, 8.583], [3.571, 0.845, 5.439], [2.392, 4.998, 7.701], [1.535, 2.137, 13.138], [5.928, 6.884, 9.754], [0.53, 8.681, 14.731], [2.43, 1.911, 5.956], [4.713, 2.719, 10.613], [5.459, 5.094, 12.291], [3.135, 0.652, 9.926], [4.439, 0.126, 7.8], [1.646, 3.203, 11.879], [9.932, 1.533, 7.456], [9.291, 2.537, 10.832], [9.273, 2.788, 13.908], [4.065, 5.962, 12.367], [4.771, 2.489, 8.978], [0.693, 8.572, 11.888], [5.387, 4.136, 10.985], [3.667, 1.329, 8.602], [2.989, 6.205, 9.933], [2.744, 3.464, 5.528], [8.448, 7.494, 6.754], [3.093, 1.334, 14.782], [7.047, 0.032, 14.503], [3.612, 7.319, 6.484], [1.747, 4.819, 12.093], [7.721, 10.218, 6.016], [0.664, 5.128, 5.835], [2.115, 6.365, 8.533], [6.062, 6.389, 8.223], [8.756, 2.334, 12.38], [2.249, 4.91, 6.076], [8.604, 1.15, 8.309], [9.87, 1.815, 5.852], [3.141, 2.844, 11.279], [10.282, 8.38, 10.564], [8.506, 6.579, 10.185], [9.361, 3.34, 5.514], [0.924, 1.578, 5.387], [7.606, 2.42, 8.124], [9.434, 7.773, 8.032], [8.337, 8.736, 5.714], [9.822, 7.254, 9.503], [4.711, 6.505, 7.362], [5.378, 1.513, 11.446], [7.852, 10.403, 7.628], [10.002, 1.41, 14.502], [9.651, 4.77, 6.258], [9.295, 4.494, 7.83], [0.614, 6.328, 9.181], [6.132, 10.405, 5.67], [3.072, 6.178, 5.428], [1.48, 7.342, 14.923], [4.128, 8.732, 5.898], [7.008, 7.414, 7.448], [8.808, 6.131, 5.924], [6.715, 4.896, 8.212], [2.352, 7.602, 7.494], [10.054, 8.897, 16.02], [8.712, 0.802, 5.272], [1.807, 7.364, 11.993], [2.51, 1.845, 7.583], [8.977, 1.173, 9.929], [7.165, 8.618, 11.387], [0.386, 2.879, 10.902], [8.613, 1.742, 23.654], [2.999, 6.996, 19.606], [8.349, 0.021, 19.568], [6.924, 3.483, 17.951], [7.22, 5.223, 19.794], [8.582, 3.492, 21.7], [1.779, 3.592, 17.984], [7.989, 3.067, 14.884], [0.928, 8.728, 23.728], [1.897, 8.698, 19.798], [7.186, 1.694, 19.739], [1.895, 5.301, 19.79], [4.737, 5.23, 22.184], [8.616, 8.734, 23.664], [8.58, 10.481, 21.708], [1.374, 10.078, 14.636], [5.857, 3.483, 21.888], [3.367, 1.734, 23.666], [8.586, 6.992, 21.698], [1.96, 1.767, 19.757], [0.612, 6.986, 21.899], [3.054, 3.538, 19.648], [4.496, 1.731, 20.037], [4.358, 3.414, 18.106], [3.368, 8.725, 23.654], [7.326, 6.983, 23.28], [9.706, 5.198, 20.034], [9.993, 5.238, 22.185], [0.075, 5.313, 16.26], [9.599, 0.189, 17.958], [7.321, 3.488, 23.28], [3.334, 6.963, 21.706], [8.252, 7.026, 19.575], [3.049, 10.483, 19.547], [9.993, 8.733, 22.197], [3.327, 10.487, 21.709], [3.328, 3.474, 21.7], [3.366, 5.221, 23.66], [9.993, 1.735, 22.192], [0.926, 1.736, 23.722], [0.923, 5.236, 23.718], [7.324, 10.485, 23.288], [5.647, 8.721, 18.182], [9.696, 7.005, 18.209], [0.605, 3.485, 21.902], [2.078, 10.481, 23.298], [6.177, 8.731, 23.712], [0.606, 10.483, 21.914], [8.355, 3.476, 19.566], [5.76, 5.21, 18.35], [6.172, 5.234, 23.71], [9.747, 1.719, 20.034], [8.613, 5.242, 23.651], [0.386, 5.256, 18.319], [5.721, 1.76, 18.329], [6.814, 6.994, 18.043], [4.456, 8.737, 19.902], [2.076, 6.977, 23.291], [0.443, 8.736, 18.276], [1.75, 7.078, 17.806], [4.736, 1.735, 22.19], [1.611, 10.438, 18.051], [6.174, 1.74, 23.713], [6.922, 0.016, 17.63], [7.186, 8.845, 19.663], [4.744, 8.729, 22.188], [0.558, 1.791, 18.268], [5.852, 10.484, 21.904], [9.735, 8.858, 19.972], [2.077, 3.481, 23.289], [5.858, 6.98, 21.889], [4.479, 5.184, 20.036], [5.406, 5.07, 16.215], [6.655, 10.428, 12.347], [1.173, 1.925, 16.182], [4.726, 9.948, 13.158], [6.265, 3.702, 15.298], [9.746, 3.458, 18.117], [10.253, 4.084, 13.855], [8.608, 0.139, 15.914], [4.314, 6.811, 18.082], [5.634, 4.185, 13.653], [4.4, 0.134, 18.002], [1.401, 9.964, 11.877], [3.141, 3.06, 16.211], [6.715, 6.091, 12.114], [3.483, 6.854, 16.064], [3.189, 0.525, 12.048], [4.83, 8.57, 16.243], [4.912, 0.012, 15.218], [2.526, 4.898, 15.202], [5.39, 2.226, 15.991], [0.829, 5.396, 14.752]]}, "structure_after_r2SCAN": {"cell_angstrom": [10.5, 10.5, 29.0], "elements": "Si Si Si O Si O Si O O O O Si Si Si Si O O Si O Si Si O O Si O Si O O Si O O Si O Si O Si Si O Si Si Si O O O O O O O O Si O O O O Si O O O O O O O O O O O O O O O O O O Hf Hf O O O O O O O O O Hf O O O O O O O O Hf O O O Hf O Hf O O Hf O Hf Hf Hf O O O Hf O O Hf Hf O O Hf O O Hf Hf O O O Hf Hf O O Hf Hf O Hf O O O O Hf Hf O O Hf O O O Dy O O Ti O O Dy O O O O Dy O Dy Dy O Dy O O Ti", "tags": "101111000111011101011101101001101000010001110000010101001001000001010111211112112111222122212111221211221122222222112222112121111211212112121221111111111111111111111", "positions_angstrom": [[2.728, 6.227, 11.453], [4.583, 10.281, 6.197], [7.151, 7.173, 10.836], [10.349, 8.592, 13.151], [1.456, 1.487, 14.446], [8.4, 3.773, 10.139], [7.96, 3.932, 8.583], [3.571, 0.845, 5.439], [2.392, 4.998, 7.701], [1.508, 2.313, 12.938], [5.953, 6.906, 9.746], [0.692, 8.93, 14.512], [2.43, 1.911, 5.956], [4.717, 2.855, 10.566], [5.499, 5.209, 12.229], [3.14, 0.654, 9.916], [4.439, 0.126, 7.8], [1.647, 3.364, 11.688], [9.932, 1.533, 7.456], [9.323, 2.598, 10.76], [9.363, 2.968, 13.774], [4.103, 6.087, 12.331], [4.771, 2.489, 8.978], [0.731, 8.71, 11.731], [5.388, 4.281, 10.904], [3.667, 1.329, 8.602], [3.062, 6.269, 9.873], [2.744, 3.464, 5.528], [8.448, 7.494, 6.754], [3.205, 1.617, 14.469], [7.076, 0.266, 14.219], [3.612, 7.319, 6.484], [1.763, 4.972, 11.968], [7.721, 10.218, 6.016], [0.664, 5.128, 5.835], [2.115, 6.365, 8.533], [6.062, 6.389, 8.223], [8.837, 2.424, 12.305], [2.249, 4.91, 6.076], [8.604, 1.15, 8.309], [9.87, 1.815, 5.852], [3.126, 2.991, 11.111], [10.296, 8.444, 10.456], [8.548, 6.574, 10.193], [9.361, 3.34, 5.514], [0.924, 1.578, 5.387], [7.606, 2.42, 8.124], [9.434, 7.773, 8.032], [8.337, 8.736, 5.714], [9.839, 7.251, 9.483], [4.711, 6.505, 7.362], [5.353, 1.685, 11.455], [7.852, 10.403, 7.628], [10.099, 1.6, 14.385], [9.651, 4.77, 6.258], [9.295, 4.494, 7.83], [0.631, 6.312, 9.204], [6.132, 10.405, 5.67], [3.072, 6.178, 5.428], [1.679, 7.642, 14.668], [4.128, 8.732, 5.898], [7.008, 7.414, 7.448], [8.808, 6.131, 5.924], [6.715, 4.896, 8.212], [2.352, 7.602, 7.494], [10.217, 9.169, 15.791], [8.712, 0.802, 5.272], [1.86, 7.509, 11.873], [2.51, 1.845, 7.583], [8.987, 1.2, 9.924], [7.248, 8.694, 11.258], [0.396, 3.024, 10.717], [8.678, 2.108, 23.261], [3.064, 7.349, 19.233], [8.416, 0.371, 19.186], [7.004, 3.859, 17.45], [7.286, 5.545, 19.399], [8.648, 3.859, 21.306], [1.871, 3.991, 17.598], [8.098, 3.229, 14.768], [0.993, 9.094, 23.334], [1.98, 9.054, 19.444], [7.272, 2.08, 19.316], [1.954, 5.66, 19.449], [4.802, 5.596, 21.791], [8.681, 9.101, 23.27], [8.645, 10.848, 21.314], [1.528, 10.331, 14.396], [5.922, 3.85, 21.494], [3.432, 2.101, 23.273], [8.651, 7.359, 21.305], [2.04, 2.134, 19.367], [0.678, 7.353, 21.505], [3.11, 3.912, 19.268], [4.571, 2.058, 19.654], [4.448, 3.76, 17.771], [3.434, 9.092, 23.261], [7.392, 7.35, 22.887], [9.773, 5.553, 19.642], [10.058, 5.605, 21.792], [0.1, 5.715, 15.888], [9.676, 0.562, 17.592], [7.386, 3.854, 22.887], [3.399, 7.33, 21.313], [8.326, 7.359, 19.196], [3.126, 10.836, 19.163], [10.058, 9.1, 21.804], [3.392, 10.853, 21.316], [3.393, 3.841, 21.307], [3.432, 5.588, 23.267], [10.058, 2.102, 21.799], [0.991, 2.103, 23.329], [0.988, 5.602, 23.325], [7.389, 10.852, 22.895], [5.734, 9.043, 17.842], [9.773, 7.36, 17.854], [0.67, 3.852, 21.508], [2.143, 10.848, 22.904], [6.242, 9.098, 23.318], [0.671, 10.85, 21.521], [8.445, 3.834, 19.155], [5.811, 5.573, 17.984], [6.237, 5.601, 23.316], [9.815, 2.089, 19.652], [8.678, 5.609, 23.258], [0.481, 5.626, 17.937], [5.777, 2.093, 17.955], [6.906, 7.332, 17.662], [4.528, 9.101, 19.537], [2.141, 7.344, 22.898], [0.535, 9.073, 17.924], [1.828, 7.401, 17.471], [4.801, 2.102, 21.796], [1.687, 10.78, 17.693], [6.239, 2.107, 23.32], [7.008, 0.313, 17.302], [7.268, 9.176, 19.313], [4.81, 9.096, 21.794], [0.636, 2.147, 17.902], [5.917, 10.851, 21.51], [9.808, 9.231, 19.593], [2.142, 3.848, 22.895], [5.924, 7.346, 21.496], [4.542, 5.549, 19.662], [5.387, 5.402, 15.898], [6.635, 10.521, 12.122], [1.339, 2.266, 15.896], [4.739, 10.011, 12.981], [6.419, 3.938, 15.227], [9.836, 3.817, 17.722], [10.31, 4.271, 13.651], [8.668, 0.322, 15.596], [4.4, 7.164, 17.735], [5.712, 4.277, 13.558], [4.471, 0.472, 17.603], [1.375, 10.122, 11.699], [3.27, 3.401, 15.847], [6.756, 6.208, 12.108], [3.659, 7.118, 15.676], [3.175, 0.657, 12.01], [4.976, 8.849, 15.92], [4.991, 0.282, 14.968], [2.563, 5.18, 14.868], [5.473, 2.472, 15.764], [0.894, 5.684, 14.399]]}, "notes_on_the_results": {"known_limit": "Where our DFT code holds a lanthanide's 4f shell in the core, it uses pslibrary's PAW files with an added f projector. That projector was set by agreement with VASP, so a repeat in VASP isn't wholly independent. "}, "run_times": ["melt and quench of 2 cells with the learned potential PET-MAD, 64 runs (165 atoms): 1,990 to 5,839 s each on 4 vCPUs (AMD EPYC, Intel Xeon).", "r²SCAN relaxation in our DFT code, 128 runs (165 atoms): 114 to 1,464 s each on 16 vCPUs (AMD EPYC, Intel Xeon).", "HSE06 single point in our DFT code, 4 runs (165 atoms): 517 to 882 s each on 16 vCPUs (AMD EPYC)."]}